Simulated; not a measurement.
{"series": "Responses to fields and strains: HfO2 with n uncompensated anion vacancies, in a cell of 32 formula units, as a (001) film at 0% strain", "what_changes": "the number n", "about": "These values are gathered from the members' own records, and the series may have further members that aren't given here. A pair of members is compared in the methods that have both. The methods disagree on it if two put it in opposite orders, each by more than any stated margin, and it's otherwise too close to tell if one is within that margin. Signs are counted likewise. A percentage is null where the mean size is within the margin. Agreement between methods doesn't show that they're right.", "quantities": [{"quantity": "the polar phase's static permittivity normal to the film", "methods_and_checks": ["DFT, for one domain at 0 K, from structures that the learned potential PET-MAD proposed. Each functional has its own relaxations. Against measurements, the static permittivity of stress-free cells in r²SCAN+rVV10 had errors of −31 to +145% (8 values) in HfO2 and its alloys and −11 to +27% (6 values) in ZrO2 and its alloys."], "members": [{"member": "n = 0 (Hf32O64)", "r²SCAN+rVV10": 21.3, "r²SCAN": 22.0, "PBEsol": 22.2, "LDA": 20.9}, {"member": "n = 1 (Hf32O63)", "r²SCAN+rVV10": 21.4, "r²SCAN": 22.0, "PBEsol": 22.2, "LDA": 20.9}, {"member": "n = 2 (Hf32O62)", "r²SCAN+rVV10": 21.5, "r²SCAN": 22.1, "PBEsol": 22.4, "LDA": 21.1}], "agreement": {"margin": 0.2, "all methods": {"on_each_member's_sign": {"agree": 3, "disagree": 0}, "on_each_pair's_order": {"agree": 0, "disagree": 0, "too_close_to_tell": 3}}, "r²SCAN against r²SCAN+rVV10": {"on_each_member's_sign": {"agree": 3, "disagree": 0}, "on_each_pair's_order": {"agree": 0, "disagree": 0, "too_close_to_tell": 3}, "mean_difference": 0.633, "mean_absolute_difference_as_percent_of_the_mean_size": 3.0, "mean_absolute_difference_in_changes_between_members_as_percent_of_their_mean_size": null}, "PBEsol against r²SCAN+rVV10": {"on_each_member's_sign": {"agree": 3, "disagree": 0}, "on_each_pair's_order": {"agree": 0, "disagree": 0, "too_close_to_tell": 3}, "mean_difference": 0.867, "mean_absolute_difference_as_percent_of_the_mean_size": 4.0, "mean_absolute_difference_in_changes_between_members_as_percent_of_their_mean_size": null}, "LDA against r²SCAN+rVV10": {"on_each_member's_sign": {"agree": 3, "disagree": 0}, "on_each_pair's_order": {"agree": 0, "disagree": 0, "too_close_to_tell": 3}, "mean_difference": -0.433, "mean_absolute_difference_as_percent_of_the_mean_size": 2.0, "mean_absolute_difference_in_changes_between_members_as_percent_of_their_mean_size": null}}}, {"quantity": "the polar phase's e33, in C/m²", "methods_and_checks": ["DFT, for one domain at 0 K, from structures that the learned potential PET-MAD proposed. Each functional has its own relaxations. Signs are for an axis along the polarisation, as counted from the fluorite structure. This quantity wasn't checked against measurements in HfO2 or ZrO2."], "members": [{"member": "n = 0 (Hf32O64)", "r²SCAN+rVV10": -1.4, "r²SCAN": -1.28, "PBEsol": -1.34, "LDA": -1.47}, {"member": "n = 1 (Hf32O63)", "r²SCAN+rVV10": -1.52, "r²SCAN": -1.38, "PBEsol": -1.45, "LDA": -1.6}, {"member": "n = 2 (Hf32O62)", "r²SCAN+rVV10": -1.65, "r²SCAN": -1.49, "PBEsol": -1.59, "LDA": -1.76}], "agreement": {"margin": 0.015, "all methods": {"on_each_member's_sign": {"agree": 3, "disagree": 0}, "on_each_pair's_order": {"agree": 3, "disagree": 0}}, "r²SCAN against r²SCAN+rVV10": {"on_each_member's_sign": {"agree": 3, "disagree": 0}, "on_each_pair's_order": {"agree": 3, "disagree": 0}, "mean_difference": 0.14, "mean_absolute_difference_as_percent_of_the_mean_size": 9.2, "mean_absolute_difference_in_changes_between_members_as_percent_of_their_mean_size": 16.0}, "PBEsol against r²SCAN+rVV10": {"on_each_member's_sign": {"agree": 3, "disagree": 0}, "on_each_pair's_order": {"agree": 3, "disagree": 0}, "mean_difference": 0.0633, "mean_absolute_difference_as_percent_of_the_mean_size": 4.2, "mean_absolute_difference_in_changes_between_members_as_percent_of_their_mean_size": 4.0}, "LDA against r²SCAN+rVV10": {"on_each_member's_sign": {"agree": 3, "disagree": 0}, "on_each_pair's_order": {"agree": 3, "disagree": 0}, "mean_difference": -0.0867, "mean_absolute_difference_as_percent_of_the_mean_size": 5.7, "mean_absolute_difference_in_changes_between_members_as_percent_of_their_mean_size": 16.0}}}, {"quantity": "the polar phase's d33 with its plane clamped, in pm/V", "methods_and_checks": ["DFT, for one domain at 0 K, from structures that the learned potential PET-MAD proposed. Each functional has its own relaxations. Signs are for an axis along the polarisation, as counted from the fluorite structure. This quantity wasn't checked against measurements in HfO2 or ZrO2."], "members": [{"member": "n = 0 (Hf32O64)", "r²SCAN+rVV10": -3.42, "r²SCAN": -3.11, "PBEsol": -3.42, "LDA": -3.64}, {"member": "n = 1 (Hf32O63)", "r²SCAN+rVV10": -3.87, "r²SCAN": -3.49, "PBEsol": -3.88, "LDA": -4.16}, {"member": "n = 2 (Hf32O62)", "r²SCAN+rVV10": -4.4, "r²SCAN": -3.91, "PBEsol": -4.44, "LDA": -4.83}], "agreement": {"margin": 0.05, "all methods": {"on_each_member's_sign": {"agree": 3, "disagree": 0}, "on_each_pair's_order": {"agree": 3, "disagree": 0}}, "r²SCAN against r²SCAN+rVV10": {"on_each_member's_sign": {"agree": 3, "disagree": 0}, "on_each_pair's_order": {"agree": 3, "disagree": 0}, "mean_difference": 0.393, "mean_absolute_difference_as_percent_of_the_mean_size": 10.1, "mean_absolute_difference_in_changes_between_members_as_percent_of_their_mean_size": 18.4}, "PBEsol against r²SCAN+rVV10": {"on_each_member's_sign": {"agree": 3, "disagree": 0}, "on_each_pair's_order": {"agree": 3, "disagree": 0}, "mean_difference": -0.0167, "mean_absolute_difference_as_percent_of_the_mean_size": 0.4, "mean_absolute_difference_in_changes_between_members_as_percent_of_their_mean_size": 4.1}, "LDA against r²SCAN+rVV10": {"on_each_member's_sign": {"agree": 3, "disagree": 0}, "on_each_pair's_order": {"agree": 3, "disagree": 0}, "mean_difference": -0.313, "mean_absolute_difference_as_percent_of_the_mean_size": 8.0, "mean_absolute_difference_in_changes_between_members_as_percent_of_their_mean_size": 21.4}}}, {"quantity": "the tetragonal phase's static permittivity normal to the film, with its fourfold axis in the film's plane", "methods_and_checks": ["DFT, for one domain at 0 K, from structures that the learned potential PET-MAD proposed. Each functional has its own relaxations. Against measurements, the static permittivity of stress-free cells in r²SCAN+rVV10 had errors of −31 to +145% (8 values) in HfO2 and its alloys and −11 to +27% (6 values) in ZrO2 and its alloys."], "members": [{"member": "n = 0 (Hf32O64)", "r²SCAN+rVV10": 127.6, "r²SCAN": 194.8, "PBEsol": 144.3, "LDA": 93.1}, {"member": "n = 1 (Hf32O63)", "r²SCAN+rVV10": 120.4, "r²SCAN": 176.0, "PBEsol": 141.2, "LDA": 95.8}, {"member": "n = 2 (Hf32O62)", "note": "In r²SCAN and PBEsol the tetragonal cell has distorted with the cell's own period, and only 0% of the Hf and Zr that could have eight bonds keep them. That can halve its permittivity. The other methods are in a less distorted form.", "r²SCAN+rVV10": 117.6, "r²SCAN": 24.7, "PBEsol": 24.8, "LDA": 93.1}], "agreement": {"margin": 1.0, "all methods": {"on_each_member's_sign": {"agree": 3, "disagree": 0}, "on_each_pair's_order": {"agree": 1, "disagree": 1, "too_close_to_tell": 1}}, "r²SCAN against r²SCAN+rVV10": {"on_each_member's_sign": {"agree": 3, "disagree": 0}, "on_each_pair's_order": {"agree": 3, "disagree": 0}, "mean_difference": 9.97, "mean_absolute_difference_as_percent_of_the_mean_size": 59.0, "mean_absolute_difference_in_changes_between_members_as_percent_of_their_mean_size": 1601.0}, "PBEsol against r²SCAN+rVV10": {"on_each_member's_sign": {"agree": 3, "disagree": 0}, "on_each_pair's_order": {"agree": 3, "disagree": 0}, "mean_difference": -18.4, "mean_absolute_difference_as_percent_of_the_mean_size": 35.6, "mean_absolute_difference_in_changes_between_members_as_percent_of_their_mean_size": 1136.0}, "LDA against r²SCAN+rVV10": {"on_each_member's_sign": {"agree": 3, "disagree": 0}, "on_each_pair's_order": {"agree": 1, "disagree": 1, "too_close_to_tell": 1}, "mean_difference": -27.9, "mean_absolute_difference_as_percent_of_the_mean_size": 22.9, "mean_absolute_difference_in_changes_between_members_as_percent_of_their_mean_size": 100.0}}}, {"quantity": "the monoclinic phase's static permittivity normal to the film, with its long axis (when stress-free) along the film's normal and its twofold axis in the film's plane", "methods_and_checks": ["DFT, for one domain at 0 K, from structures that the learned potential PET-MAD proposed. Each functional has its own relaxations. Against measurements, the static permittivity of stress-free cells in r²SCAN+rVV10 had errors of −31 to +145% (8 values) in HfO2 and its alloys and −11 to +27% (6 values) in ZrO2 and its alloys."], "members": [{"member": "n = 0 (Hf32O64)", "r²SCAN+rVV10": 14.5, "r²SCAN": 14.9, "PBEsol": 15.2, "LDA": 14.5}, {"member": "n = 1 (Hf32O63)", "r²SCAN+rVV10": 14.5, "r²SCAN": 14.8, "PBEsol": 15.2, "LDA": 14.5}, {"member": "n = 2 (Hf32O62)", "r²SCAN+rVV10": 14.7, "r²SCAN": 15.0, "PBEsol": 15.4, "LDA": 14.7}], "agreement": {"margin": 0.2, "all methods": {"on_each_member's_sign": {"agree": 3, "disagree": 0}, "on_each_pair's_order": {"agree": 0, "disagree": 0, "too_close_to_tell": 3}}, "r²SCAN against r²SCAN+rVV10": {"on_each_member's_sign": {"agree": 3, "disagree": 0}, "on_each_pair's_order": {"agree": 0, "disagree": 0, "too_close_to_tell": 3}, "mean_difference": 0.333, "mean_absolute_difference_as_percent_of_the_mean_size": 2.3, "mean_absolute_difference_in_changes_between_members_as_percent_of_their_mean_size": null}, "PBEsol against r²SCAN+rVV10": {"on_each_member's_sign": {"agree": 3, "disagree": 0}, "on_each_pair's_order": {"agree": 0, "disagree": 0, "too_close_to_tell": 3}, "mean_difference": 0.7, "mean_absolute_difference_as_percent_of_the_mean_size": 4.8, "mean_absolute_difference_in_changes_between_members_as_percent_of_their_mean_size": null}, "LDA against r²SCAN+rVV10": {"on_each_member's_sign": {"agree": 3, "disagree": 0}, "on_each_pair's_order": {"agree": 0, "disagree": 0, "too_close_to_tell": 3}, "mean_difference": 0.0, "mean_absolute_difference_as_percent_of_the_mean_size": 0.0, "mean_absolute_difference_in_changes_between_members_as_percent_of_their_mean_size": null}}}]}